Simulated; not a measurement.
{"material": "amorphous Si₈₆N₁₄ at 2.344 g/cm³", "nominal_atomic_percent": {"N": 14.0, "Si": 86.0}, "how_its_cells_were_made": "Learned potentials (NEPs) cooled 6 melts of about 100 atoms (starting temperature 2700 to 3000 K) at 4.9 to 79 K/ps, at the stated density. Of several coolings of each, the amorphous one of lowest energy was annealed by the learned potential PET-MAD. The amorphous ones were 6 from NEP89. VASP, in r²SCAN+rVV10 without spin, then relaxed each glass's atoms at 0 K. Springs hindered gas molecules from forming while it was hot. The density is an input. So fast a quench leaves far more dangling bonds than a real film has, and the composition may really crystallise or unmix.", "cell": "Number 3 of 6. One cell's values scatter about the glass's.", "atoms_in_the_cell": {"N": 14, "Si": 86}, "structure": {"method": "A learned potential's quench, last relaxed in r²SCAN+rVV10 by our DFT code.", "cubic_cell_side_angstrom": 12.276, "positions_angstrom": {"N": [[10.62, 10.31, 9.95], [7.13, 9.82, 1.13], [9.5, 10.91, 0.16], [11.3, 6.0, 7.19], [3.05, 4.31, 2.24], [2.16, 0.86, 5.94], [12.07, 0.28, 3.01], [11.88, 11.88, 5.84], [4.41, 1.36, 4.15], [0.38, 3.12, 2.56], [1.64, 4.77, 12.04], [2.38, 3.33, 4.74], [4.0, 5.82, 0.53], [11.75, 2.1, 4.97]], "Si": [[2.3, 6.89, 5.17], [3.34, 2.03, 5.37], [5.34, 9.78, 9.68], [8.88, 9.89, 1.47], [3.73, 7.55, 3.43], [2.15, 3.35, 9.39], [10.64, 11.7, 7.09], [3.1, 9.81, 3.65], [1.96, 5.57, 10.5], [4.71, 8.56, 7.78], [10.71, 3.32, 5.61], [0.95, 3.22, 11.61], [3.42, 10.16, 5.89], [7.69, 0.23, 3.15], [9.43, 9.79, 11.09], [4.01, 11.25, 2.05], [12.18, 4.49, 6.9], [10.68, 6.63, 5.59], [10.78, 9.68, 8.3], [6.67, 5.44, 2.42], [8.75, 2.56, 6.74], [9.45, 2.05, 0.21], [9.04, 8.04, 8.41], [5.8, 9.86, 6.09], [6.62, 8.5, 0.06], [2.11, 3.1, 3.02], [4.4, 8.71, 11.55], [0.24, 7.48, 4.2], [8.61, 0.24, 6.34], [9.14, 2.58, 9.08], [6.22, 0.76, 11.94], [6.05, 1.12, 4.67], [0.45, 1.17, 6.05], [8.07, 3.93, 3.5], [8.5, 7.4, 6.21], [4.75, 0.67, 8.03], [3.56, 1.27, 2.5], [10.73, 6.41, 8.83], [9.89, 4.6, 10.11], [4.62, 2.27, 0.59], [7.49, 8.92, 4.7], [0.84, 9.01, 8.63], [0.52, 6.54, 2.03], [2.44, 8.35, 7.02], [9.64, 7.92, 0.43], [2.74, 12.0, 7.18], [6.89, 3.39, 5.6], [5.21, 6.25, 7.75], [2.39, 5.49, 1.16], [1.43, 11.25, 9.17], [6.01, 7.09, 3.99], [7.76, 4.97, 11.06], [6.4, 12.02, 6.63], [4.11, 6.41, 11.19], [7.65, 2.43, 10.94], [6.66, 5.83, 5.93], [10.55, 0.0, 12.27], [5.86, 5.58, 9.87], [0.69, 9.83, 1.1], [10.91, 1.13, 8.78], [7.52, 8.96, 10.08], [11.63, 4.51, 2.07], [5.8, 3.29, 9.41], [9.17, 2.05, 2.53], [4.9, 2.83, 7.07], [11.58, 11.77, 10.22], [4.87, 12.14, 10.21], [3.99, 2.4, 10.57], [0.75, 9.61, 3.44], [10.97, 3.77, 12.09], [3.46, 4.57, 7.64], [1.84, 1.22, 0.31], [2.69, 11.92, 11.02], [11.96, 7.85, 0.22], [11.56, 1.91, 3.28], [0.29, 7.26, 10.17], [9.08, 10.66, 3.76], [0.14, 12.15, 1.31], [11.6, 11.32, 4.18], [2.89, 10.17, 0.3], [10.14, 4.9, 3.98], [4.66, 4.49, 1.47], [6.36, 11.39, 1.43], [7.75, 6.48, 0.6], [0.36, 2.5, 8.07], [2.0, 4.67, 5.81]]}}, "density": {"method": "It's an input.", "g_per_cm3": 2.34}, "pressure": {"method": "The static pressure at that density, in r²SCAN+rVV10 by our DFT code.", "known_error": "It was within 1.5 GPa of VASP's in 19 films. It depends on the quench, and isn't a prediction of a deposited film's stress.", "gpa": -1.5}, "thermal_conductivity": {"method": "Calculated by the harmonic theory of Allen and Feldman, in r²SCAN+rVV10 without spin, by our plane-wave PAW DFT code. That relaxed the cell's atoms again at its volume, to 0.003 eV/Å, and found its force constants by perturbation theory, at 500 eV and the k-point (¼, ¼, ¼). They were interpolated to 4×4×4 wavevectors. The long-ranged forces of the Born charges are left out in this cell, where the filled and empty levels at that k-point, which may be a defect's, lie within 0.5 eV, and the levels there are smeared by 0.05 eV. A mode's diffusivity sums its couplings to the others by the heat flux, and we gave that sum's delta function a Gaussian's standard deviation of 1.1 meV, which is four spacings of the lower half of the modes. The modes have Bose–Einstein statistics, and the structure is frozen at every temperature. Anharmonicity, the long free paths of sound waves, any electrons' heat and a film's interfaces are left out.", "known_error": "It failed its check, and can read far too low. For 17 films of silicon nitride, silicon and carbon at room temperature, it gave a median 0.7 of the measured value, and 0.4 to 1.0 for eight in ten. It told them apart no better than one constant does. Hydrogenated silicon came out at a third of the measured value, and a bulk diamond-like carbon at under a tenth. Three carbon films read 0.8 to 1.5 at room temperature, and 0.4 to 0.9 at 100 K.", "cautions": ["Some of these results are doubtful; see the notes after them."], "at_300_k_w_per_m_k": 0.73, "along_x_y_and_z_at_300_k_w_per_m_k": [0.738, 0.713, 0.739], "by_temperature_w_per_m_k": {"100 K": 0.427, "150 K": 0.57, "200 K": 0.652, "250 K": 0.7, "300 K": 0.73, "400 K": 0.764, "500 K": 0.781, "600 K": 0.79}, "notes_on_the_results": {"cautions": ["In this cell, halving or doubling the Gaussian changes the value at 100 K by 12%."]}}, "run_times": ["r²SCAN+rVV10 relaxation, perturbation theory and Allen–Feldman sums in our DFT code (100 atoms): 671 s on 16 vCPUs (AMD EPYC)."]}